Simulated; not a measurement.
{"formula": "KYbSiS4", "space_group": "P2_1", "property": "a lanthanide's 4f levels, the gap with them, and whether a valence holds", "method": {"name": "r²SCAN+U on the 4f shell, starting from the crystal as relaxed in r²SCAN", "program": "our DFT code", "settings": {"U": 5, "valence": 3}, "run_in": "r²SCAN+U, with Yb³⁺ and U = 5 eV", "in_general": "The crystal is recalculated, unmoved, with U on the 4f electrons, their spins usually parallel, without spin–orbit coupling or multiplets. Gaps are mostly too narrow: at U = 5 eV, EuO gets 0.3 eV in its measured cell, against 0.9 measured (Steeneken, arXiv:1203.6771), and less if relaxed without U. Trivalent ions' 4f levels lie 1.5 to 2.5 eV too low against anions' states, which widens Ce³⁺'s gaps. Our DFT code or VASP gives the states and their weights on the 4f shell, and our own scripts steer the shell to its valence and read the levels from those weights.", "caveats": ["Against an anion's states this method often puts a trivalent ion's 4f levels 1.5 to 2.5 eV too low, as measured gaps show.", "The U of 5 eV was chosen here among published values, partly by the measured gaps of the lanthanides' sesquioxides, which may have included this crystal."]}, "structure": {"cell": {"a": 6.398, "b": 6.619, "c": 8.54, "beta": 107.35}, "sites": [["K", "2a", 0.2347, 0, 0.4359], ["Yb", "2a", 0.2658, 0.97, 0.947], ["Si", "2a", 0.2797, 0.5182, 0.1737], ["S", "2a", 0.0735, 0.5758, 0.9329], ["S", "2a", 0.0827, 0.5195, 0.3313], ["S", "2a", 0.4779, 0.2479, 0.7804], ["S", "2a", 0.4717, 0.2515, 0.1973]], "relaxed_in": "r²SCAN", "starting_structure": "a measured one from the Crystallography Open Database"}, "values": {"band_gap_with_the_4f_electrons_by_r²SCAN+U_in_eV": 0.8, "position_of_the_highest_filled_4f_level_by_r²SCAN+U_in_eV": -5.1, "position_of_the_lowest_empty_4f_level_by_r²SCAN+U_in_eV": 0.8, "whether_the_4f_shell_keeps_its_valence_in_r²SCAN+U": true}, "notes_on_the_results": {"notes": ["4f levels: our DFT code calculated the crystal again in r²SCAN+U, with U − J = 5 eV on Yb's 4f electrons, which are in the valence, without spin–orbit coupling and without moving an atom. It started Yb as Yb³⁺, 4f¹³, with all 4f spins parallel. Its U acts on the neutral atom's orbitals, made orthogonal to their neighbours'.", "The shell keeps that count. Its empty orbitals take 0.08 electrons more, by mixing with the neighbours' states.", "The highest filled 4f level is centred 5.1 eV below the top of the filled states that are less than half 4f, and the lowest empty one 0.8 eV above that top. Against an anion's states this method often puts a trivalent ion's 4f levels 1.5 to 2.5 eV too low, as measured gaps show.", "Band gap with the 4f electrons: 0.80 eV, from states that are 0% 4f to states that are 95% 4f. Between the states that are less than half 4f, it is about 3.5 eV.", "The spin moment on Yb, by Hirshfeld's partition, is 0.94 μB, and the net spin moment 1.00 μB per formula unit. By Hund's rules the free ion has an orbital moment too, which is left out here, and which adds to the spin, for J = 7/2 and gJ = 4.00 μB.", "Which orbitals start filled was chosen by a search in PBEsol+U, which doesn't prove that no filling is lower.", "That search and a first r²SCAN+U run were in our DFT code. The final run began from the first one's filling, and was free to descend from it to a nearby lower state.", "Our comparisons with measurement were made on an earlier build, with other PAW data, and haven't been repeated on this one."]}, "run_times": {"this_calculation": ["Our DFT code, r²SCAN+U ground state and band edges, after a search of 4f occupations in PBEsol+U (14 atoms, 3×3×3 k-mesh, spin-polarised): 2.1 min on 16 vCPUs (AMD EPYC).", "Our DFT code, r²SCAN+U ground state and band edges, from the first run's 4f occupations (14 atoms, 3×3×3 k-mesh, spin-polarised): 37 s on 16 vCPUs (Intel Xeon).", "Together these used 44 vCPU-minutes."]}}